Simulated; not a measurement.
{"formula": "Na2PdPb", "space_group": "C2/m", "property": "orbital make-up of the electronic states", "method": {"name": "r²SCAN, with Löwdin's projections of the states", "program": "our DFT code", "known_error": "In our tests on 61 crystals, our DFT code and VASP agreed within 0.05 eV on a centre and 1 point on a share nine times in ten, but another choice of orbitals often changes a share by 10 to 60% of itself, and typically moves a centre by 0.1 eV, or by 0.3 for an early metal's d and 0.7 for a metal's p."}, "notes": ["Our DFT code projects the states on free atoms' orbitals, made orthogonal by Löwdin's method, and our own script averages over energy, so counts and shares are approximate.", "A shell's centre is the mean energy of the middle 80% of its filled states, over all its element's atoms, and its marks are the means around their 10% and 90% points. Its count includes its share of the bonds, so a formally empty shell has one too.", "Energies are from the Fermi level, and states are counted down to −12 eV, or −17 for Pb 6s and Pb 6p. A shell may have gaps between its marks, so its centre is a mean and needn't be a level. Weight in a distant band can pull a mark far out, and the centre too.", "Densities of states are of both spins, and are converged to about 5%, except beside narrow peaks and in dips. Those at the Fermi level are averaged over about 0.1 eV, so beside a steep edge they take in its tail.", "The rest of the states lies in shells that aren't named, such as most elements' outer s, or in no orbital, as between the atoms. Most metals' empty p shells aren't projected on, so their neighbours' counts and shares take in part of that weight.", "These states are calculated without spin–orbit coupling, which would split Pb 6p."], "caution": "The crystal's structure or ground state is in some doubt; see the notes after the results.", "values": {"filled_shells": {"Pd 4d": {"electrons_per_atom": 9.4, "centre_eV": -2.57, "lower_mark_eV": -3.6, "upper_mark_eV": -1.6}, "Pb 6s": {"electrons_per_atom": 1.7, "centre_eV": -8.77, "lower_mark_eV": -9.3, "upper_mark_eV": -5.1}, "Pb 6p": {"electrons_per_atom": 3.2, "centre_eV": -1.89, "lower_mark_eV": -3.7, "upper_mark_eV": -0.3}}, "states_at_the_fermi_level_per_eV_per_atom": 0.42, "mean_states_per_eV_per_atom_in_ranges_from_the_fermi_level": {"−1.5 to 0 eV": 0.42, "−0.3 to 0 eV": 0.42, "0 to 0.3 eV": 0.35, "0 to 1.5 eV": 0.29}, "shares_at_the_fermi_level_percent": {"Pb 6p": 63, "Pd 4d": 19, "Pb 6s": 2, "the rest": 15}, "states_at_the_fermi_level_per_eV_per_atom_of_its_element": {"Pd 4d": 0.33, "Pb 6s": 0.039, "Pb 6p": 1.07}}, "structure": {"cell": {"a": 11.098, "b": 4.933, "c": 8.303, "beta": 115.98}, "sites": [["Na", "2a", 0, 0, 0], ["Na", "2c", 0, 0, 0.5], ["Na", "4i", 0.3662, 0, 0.1809], ["Pd", "4i", 0.2206, 0, 0.3954], ["Pb", "4i", 0.3216, 0, 0.7599]], "relaxed_in": "r²SCAN", "starting_structure": "a calculated one from the Alexandria database"}, "ground_state": {"method": "r²SCAN", "program": "our DFT code", "energy_above_hull_meV_per_atom": 22, "magnetic_order": "none"}, "notes_on_the_results": {"notes": ["Within 1.5 eV of the Fermi level the density of states, per eV and atom and averaged over about 0.1 eV, is highest (0.52) at −0.50 eV. Within 1.5 eV of the Fermi level it is lowest (0.22) at +0.35 eV.", "The remaining notes are on the crystal's structure and ground state.", "Learned potentials relaxed some other structures of this formula and put them higher, and DFT didn't calculate them, so one may still be lower."]}, "run_times": {"this_property": ["Our DFT code, r²SCAN single point with density of states (8 atoms, 9×9×9 k-mesh, 16×16×16 k-mesh for the density of states): 33 s on 16 vCPUs (AMD EPYC)."]}}